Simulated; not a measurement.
{"formula": "Ag3PO4", "space_group": "Pmn2_1", "property": "second-order optical susceptibility", "method": {"name": "r²SCAN perturbation theory to third order, for the electrons at low frequency with the ions held", "program": "The DFT code, with our own scripts for the figures over directions", "known_error": "The error of these figures isn't known, since our tests against measurement counted no such run."}, "notes": ["The response has local fields but no excitons, and keeps r²SCAN's own gap, which is about 0.7 eV on its k-mesh, though a mesh can miss the band edges.", "The remaining notes are on the crystal's structure and ground state.", "r²SCAN puts Cu's and Ag's filled d levels too high, so such a compound's gap is typically 0.8 to 1.5 eV too narrow, and can close."], "caution": "The crystal's structure or ground state is in some doubt; see the notes after the results.", "structure": {"cell": {"a": 6.737, "b": 6.17, "c": 5.415}, "sites": [["Ag", "2a", 0, 0.1896, 0], ["Ag", "4b", 0.2128, 0.2924, 0.4663], ["P", "2a", 0, 0.7933, 0.4612], ["O", "2a", 0, 0.0129, 0.5976], ["O", "2a", 0, 0.8275, 0.179], ["O", "4b", 0.1872, 0.6629, 0.5385]], "relaxed_in": "r²SCAN", "starting_structure": "a calculated one from the Open Quantum Materials Database"}, "values": {"powder_d_pm_per_V": null, "largest_d_with_pump_and_harmonic_polarised_alike_pm_per_V": null}, "ground_state": {"method": "r²SCAN", "program": "dft", "energy_above_hull_meV_per_atom": 24, "magnetic_order": "none"}, "notes_on_the_results": {"notes": ["This run failed a check, so its figures are only in these notes, as calculated, and aren't given as values. In r²SCAN the least direct gap is only 0.70 eV, just under our limit of 0.7 eV, below which a response of third order depends strongly on the gap, and may not be converged.", "d = χ⁽²⁾/2 in pm/V, with x, y and z along a, b and c: d₃₁ = −6.95, d₃₂ = −3.87, d₃₃ = +3.69, and symmetry gives the rest.", "Kurtz and Perry's root mean square over orientations, as for a powder, is 5.23 pm/V. With the pump and its harmonic polarised alike, d reaches 7.40 pm/V, at θ = 58° from z and φ = 0° from x.", "The electrons' refractive index at low frequency is 2.027 for light polarised along a, 1.987 along b and 2.005 along c. Miller's ratio, the powder's d over the cube of the mean susceptibility of 3.03, is 0.189 pm/V.", "The remaining notes are on the crystal's structure and ground state.", "The crystal lies 24 meV per atom above another structure of this formula, one built by analogy with a form of Ag₃VO₄, in space group C2/c.", "Another structure of this formula, a measured one (COD 1007043) in space group P-43n, lies 12 meV per atom below the crystal."]}, "run_times": {"this_property": ["r²SCAN DFPT Raman tensors and χ⁽²⁾ with their ground state (16 atoms, 80 k-points, 504-point k-mesh for the density and further k-points of its own for the field's response): 25 min on 16 vCPUs (Intel Xeon)."]}}